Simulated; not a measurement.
{"what": "Modifying a surface, as before an etch: O replaced by 2 F, on bare anatase TiO₂(101)", "coverage": "4 exchanges in the cell, which is 3.4 per nm², or 2/3 for each (1×1) cell of the unreconstructed face", "series": "The coverage changes, through 1, 2, 3, 4, 6 and 9 in the cell.", "method": "Plane-wave PAW DFT in our DFT code, with a smooth cutoff centred on 570 eV, a Γ-centred 2×2 mesh, a dipole correction, and Gaussian smearing of 0.02 eV, extrapolated to zero. Slabs and gases were relaxed in r²SCAN+rVV10. RPBE, rev-vdW-DF2 and HSE06 are single points on the r²SCAN+rVV10 structures and lattice, and of those only rev-vdW-DF2 has dispersion. The cell keeps the untreated lattice, so a modified layer can be strained. Energies have no zero-point, thermal or spin–orbit terms, and none is a barrier. Each slab's energy had a search for lower electronic states, spin-polarised ones included (a lighter one in HSE06). Each gas is the lowest of a few shapes, in each functional's own lowest spin, which needn't be the measured ground state.", "starting_surface": "Ti₄₈O₉₆, over 116.0 Å². The slab was cut from the bulk crystal, with 4 corrugated layers, of which the lowest is held. Its back is bare and relaxed.", "search": "Basin hopping with short anneals, on the learned potentials PET-MAD-XS and PET-MAD-S (1.6), which have no spin, tried 10,311 structures, with the added atoms on the surface, in its bonds and beneath it. The lowest structures with other added elements were also tried here, first on a learned potential. The surface's own atoms could move, but none was added or lost beyond the exchange, which fixes only the net composition. A structure didn't count if a molecule had come off, if two like added atoms had bonded, if one lay among the held atoms, or if it stood over 6 Å above the starting top. DFT calculated 16 of them and relaxed 14, with PET-MAD-S choosing the optimiser's steps. The lowest in this cell needn't be the real surface's form, nor one that it can reach.", "known_errors": "This surface's values haven't been checked against measurements. On elemental metals, r²SCAN+rVV10 overbound 14 measured adatoms by a mean 12% of their bonds (0.41 eV), and RPBE erred by 5%. Against nine measured enthalpies of reactions among main-group gases, the bare electronic energies were off by a mean 2% (0.16 eV) in r²SCAN+rVV10, 8% in RPBE, 5% in rev-vdW-DF2 and 2% in HSE06. Against four of tungsten's fluorides, which also lack spin–orbit coupling, r²SCAN+rVV10 overbound by a mean 7% (0.9 eV). Removal energies haven't been checked against measurements, and aren't etch rates. They can jump by several eV between coverages, with how well the hole heals. Of about 1,600 whose remaining atoms another calculation also reached, a fifth were over 10% lower with the rest in its lowest known form. RPBE's removal energies can be far below the others'. In one test each on Si, TiN and HfO₂, relaxing the slabs in RPBE at its own volume raised them by 1, 5 and 19% (up to 0.65 eV), which closed under a fifth of that difference. A second search, twice as hard and from another seed, ended over 0.05 eV a cell above or below the first in 3 of 78 plain overlayers, and in 33 of 76 rebuilt layers. Those 33 differed by a median 3% of the mean reaction energy (0.04 eV), and four by over 10%. On the same structures and one k-point, VASP differed from our DFT code by a mean 0.7% in both 173 reaction energies (0.01 eV) and 100 removal energies (0.03 eV).", "lowest_structure_in_r²SCAN+rVV10": "The added atoms lie on the surface, and break none of its back bonds.", "reaction_energies_eV (negative is downhill)": [{"reaction": "O(surface) + 2 HF(g) → 2 F(surface) + H₂O(g)", "mean_from_the_starting_surface": {"r²SCAN+rVV10": -1.54, "RPBE": -1.05, "rev-vdW-DF2": -1.31, "HSE06": -1.31}, "methods_on_its_sign": "they agree", "mean_from_3_to_4_in_the_cell": {"r²SCAN+rVV10": -1.52, "RPBE": -1.04, "rev-vdW-DF2": -1.29, "HSE06": -1.28}}, {"reaction": "O(surface) + F₂(g) → 2 F(surface) + 1/2 O₂(g)", "mean_from_the_starting_surface": {"r²SCAN+rVV10": -4.68, "RPBE": -4.09, "rev-vdW-DF2": -4.3, "HSE06": -4.51}, "methods_on_its_sign": "they agree"}], "taking_off_an_atom": {"about": "The energy to take one atom of the surface into the gas, alone or with ligands from within 5 Å. PET-MAD-S ranked up to 12 unlike atoms that have enough within that reach, mostly with only their own and the nearest others, and DFT relaxed what the easiest of those left behind. That had no further search, so each value is an upper bound on its reaction's energy in this cell. A lone atom was taken from a modified site. Bonds and moves are net changes, since a like atom can drop into the hole. Only these products were tried.", "from_this_surface": [{"leaves_as": "TiF₄(g)", "its_unpaired_electrons_in_r²SCAN+rVV10": 0, "energy_eV": {"r²SCAN+rVV10": 3.65, "RPBE": 1.2, "rev-vdW-DF2": 2.87, "HSE06": 2.75}, "methods_on_the_sign": "they agree", "bonds_cut": {"Ti–O": 4, "Ti–F": 3}, "its_ligands": "It had 2 of its 4 ligands, and took 2 from other atoms.", "atoms_tried": 6, "largest_move_of_the_rest_Å": 0.53}]}, "the_modified_layer": {"about": "All in r²SCAN+rVV10, as means over each group. For the surface's own atoms, two numbers are the values before and after the modification. Bonds are judged by distance. A back bond joins two of the starting surface's atoms, other than H and terminal groups, and counts as broken once it's 25% longer or another atom has gone into it. ICOHP (more negative for a stronger covalent bond, and not a bond energy) and the bond order ICOBI come from our DFT code's own, still provisional projection, and compare only between bonds of the same elements. Bader's charges are left out where their basins are in doubt. Löwdin's depend on the projection, and show only trends.", "added_atoms": [{"atoms": "4 F, bonded to 1 Ti", "height_over_those_Å": 1.7, "Bader_charge_e": -0.58, "Löwdin_charge_e": -0.36, "F–Ti": {"length_Å": 1.752, "ICOHP_eV": -6.41, "ICOBI": 0.97}}, {"atoms": "4 F, bonded to 2 Ti", "height_over_those_Å": 1.12, "Bader_charge_e": -0.7, "Löwdin_charge_e": -0.46, "F–Ti": {"length_Å": 1.983, "ICOHP_eV": -3.27, "ICOBI": 0.4}}], "lowest_and_highest_added_atom_over_the_starting_top_Å": [0.02, 1.12], "mean_distance_to_the_nearest_like_added_atom_Å": {"F": 2.56}, "the_surface's_atoms": [{"atoms": "4 Ti, bonded to 1 F of the added atoms", "rise_Å": -0.2, "Bader_charge_e": [2.33, 2.38], "change_of_Löwdin_charge_e": 0.04, "back_bonds_an_atom": {"before": 6.0, "kept": 5.0, "lost_in_the_exchange": 1.0}, "kept_back_bonds": {"to": "O", "length_Å": [1.999, 1.936], "ICOHP_eV": [-3.76, -4.35], "ICOBI": [0.544, 0.646]}}, {"atoms": "4 Ti, bonded to 2 F of the added atoms", "rise_Å": 0.3, "Bader_charge_e": [2.3, 2.42], "change_of_Löwdin_charge_e": 0.11, "back_bonds_an_atom": {"before": 5.0, "kept": 4.0, "lost_in_the_exchange": 1.0}, "kept_back_bonds": {"to": "O", "length_Å": [1.935, 1.972], "ICOHP_eV": [-4.47, -3.92], "ICOBI": [0.684, 0.577]}}], "broken_back_bonds_in_the_cell": 0}, "levels_eV": {"about": "The edges are the highest filled and lowest empty levels on the mesh, from the vacuum over the top face. The whole slab's are often states of its untreated back. They are a thin slab's, which may be surface states, and aren't the bulk's ionisation energy or electron affinity.", "edges": {"r²SCAN+rVV10": {"before": {"whole_slab": [-7.74, -5.0]}, "after": {"whole_slab": [-9.06, -6.31]}}, "HSE06": {"before": {"whole_slab": [-8.47, -4.59]}, "after": {"whole_slab": [-9.89, -6.0]}}}, "rise_of_the_vacuum_level_over_the_held_atoms'_potential": {"r²SCAN+rVV10": 1.35, "RPBE": 1.3, "rev-vdW-DF2": 1.26, "HSE06": 1.45}}, "other_structures": {"others_that_r²SCAN+rVV10_relaxed_to_within_0.01_to_0.2_eV_a_cell": 7, "some_with_other_sites_or_bonds (which needn't be the next lowest)": [{"r²SCAN+rVV10_energy_above_this_one_eV_a_cell": 0.13, "added_atoms": "4 F bonded to 1 Ti; 3 F bonded to 2 Ti; 1 F bonded to 3 Ti, with at least one of those over 0.6 Å above it. Broken bonds of the surface's own: 0."}]}, "structure": {"about": "Relaxed in r²SCAN+rVV10, in Cartesian Å, and without its 102 deepest atoms.", "cell": [[11.325, 0.0, 0.0], [0.0, 10.247, 0.0], [0.0, 0.0, 32.0]], "added": ["F 1.84 0.57 15.92", "F 0.04 5.69 15.92", "F 3.71 5.65 15.92", "F 9.50 0.53 15.92", "F 3.78 7.98 14.84", "F 9.43 2.85 14.84", "F 1.89 2.88 14.82", "F 11.32 8.00 14.82"], "others": ["O 7.54 7.86 14.77", "O 5.67 2.74 14.77", "Ti 1.90 0.96 14.22", "Ti 11.31 6.09 14.22", "Ti 3.76 6.07 14.21", "Ti 9.45 0.95 14.21", "O 5.69 5.74 14.06", "O 7.52 0.62 14.06", "O 3.80 0.64 14.05", "O 9.41 5.76 14.04", "Ti 5.66 1.14 13.93", "Ti 7.55 6.26 13.93", "O 1.88 5.82 13.92", "O 0.00 0.70 13.92", "O 11.32 4.31 13.42", "O 1.89 9.43 13.42", "O 3.77 4.32 13.40", "O 9.44 9.44 13.40", "O 5.65 9.38 13.38", "O 7.56 4.26 13.38", "Ti 7.52 9.02 13.35", "Ti 5.69 3.90 13.35", "Ti 9.41 3.93 13.21", "Ti 3.80 9.06 13.21", "Ti 0.00 9.08 13.19", "Ti 1.88 3.96 13.19", "O 3.81 7.25 12.52", "O 9.40 2.12 12.52", "O 1.93 2.13 12.52", "O 11.28 7.26 12.52", "O 5.66 2.06 12.41", "O 7.55 7.19 12.41", "O 9.45 4.31 11.36", "O 3.76 9.43 11.36", "O 1.87 4.30 11.35", "O 0.02 9.43 11.35", "O 5.67 4.27 11.33", "O 7.54 9.40 11.33"]}, "second_search": {"method": "A random sample of series was searched again, twice as hard and from another seed, with the same DFT. The rest of this record is the first search's.", "lowest_structure_in_r²SCAN+rVV10": "The added atoms lie on the surface, and break none of its back bonds.", "mean_energy_of O(surface) + 2 HF(g) → 2 F(surface) + H₂O(g), eV": {"r²SCAN+rVV10": -1.54, "RPBE": -1.05, "rev-vdW-DF2": -1.31}, "rise_of_the_vacuum_level_eV": {"r²SCAN+rVV10": 1.35, "RPBE": 1.3, "rev-vdW-DF2": 1.26}}, "run_times": ["r²SCAN+rVV10 relaxation of the starting surface in our DFT code, with other functionals' single points (144 atoms): 764 s on 16 vCPUs (AMD EPYC).", "r²SCAN+rVV10 relaxations of a gas in our DFT code, with other functionals' single points, 5 runs (2 to 5 atoms): 143 to 1,851 s each on 8 vCPUs (AMD EPYC).", "relaxations with the treatment undone, on the learned potential PET-MAD-S (1.6): 328 s on 16 vCPUs (AMD EPYC).", "HSE06 single points in our DFT code, from r²SCAN+rVV10's states (144 atoms): 64 s on one H100.", "basin hopping on the learned potentials PET-MAD-XS and PET-MAD-S (1.6), 4 runs (148 atoms): 2,244 to 8,290 s each on 16 vCPUs (AMD EPYC).", "r²SCAN+rVV10 relaxations of a coverage's candidates in our DFT code, with other functionals' single points, 2 runs (148 atoms): 2,489 to 3,675 s each on 16 vCPUs (AMD EPYC).", "relaxations with a learned potential, and not DFT (148 atoms): 2 s on one shared H100.", "r²SCAN+rVV10 relaxations of the surfaces that products leave behind, in our DFT code, with other functionals' single points (143 atoms): 730 s on 16 vCPUs (AMD EPYC).", "HSE06 single points in our DFT code, from r²SCAN+rVV10's states (148 atoms): 90 s on one H200."]}